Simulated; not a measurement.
{"formula": "Ba2MgBi2", "space_group": "Cmc2_1", "property": "point defect", "of": {"defect": "C on Bi's site", "site": ["Bi", "4a", 0, 0.1686, 0.7278]}, "method": {"name": "r²SCAN+rVV10 supercell at one k-point, searched from several starting structures in PBEsol, corrected for its size, and set against HSE06's band edges", "program": "VASP 6.6.1, with our DFT code for the band edges and the permittivity, and pydefect 0.10.1 for the correction", "known_error": "Twenty-four acceptors' levels were 0.26 eV from measured ones on average, and mostly too deep; formation energies were 0.5 eV off for Schottky and Frenkel pairs, nearly all in halides, and a like calculation of neutral oxygen vacancies was 0.8 eV off."}, "notes": ["Charges from +1 to −1 were calculated, in a supercell of 50 atoms whose images lie 12.9 Å apart. There, at one mean-value k-point, away from Γ, VASP relaxed twelve defect structures with PBEsol, and then, with r²SCAN+rVV10, the best at each charge that the defect held. A relaxation stops, often at its first step in the second functional, once it is predicted to gain under 4 meV more in the first or 8 meV in the second, and that gain is counted. One that runs out of steps may have up to 50 meV left. The size correction (after Kumagai and Oba) uses a static permittivity of 16.1 to 16.4 by axis. Of two sites it is on the one that is lowest at a charge of −1, by 0.65 eV in PBEsol. Its other charges were started only there, and on another site its levels may differ.", "The remaining notes are on the crystal's structure and ground state.", "The ground state's two gaps alone don't show whether spin–orbit coupling has inverted the bands.", "Without spin–orbit coupling, the gap in r²SCAN+rVV10 of a compound of Pb, Bi or Po can be far wider than the real one, as it is in PbTe and Bi₂Te₃.", "With spin–orbit coupling a gap in r²SCAN+rVV10 is usually too narrow, unless the bands are inverted, so it needn't be nearer the real one than the gap without."], "caution": "Some of these results are doubtful; see the notes after them.", "values": {"host_band_gap_eV": 0.95, "stable_charges": [0, -1], "transition_levels": [{"charges": "0/-1", "above_valence_band_eV": 0.47, "below_conduction_band_eV": 0.48}], "formation_energy_with_fermi_level_at_valence_band_top_eV": {"+1": 3.68, "0": 2.98, "-1": 3.45}, "formation_energy_with_fermi_level_in_mid_gap_eV": 2.98, "growth_for_these_energies": {"favours_the_defect": "most", "chemical_potentials_from_elements_at_0_K_eV": {"C": -0.06, "Bi": -1.77}, "in_equilibrium_with": ["elemental Mg", "solid Ba₅Bi₃ from the Materials Project", "solid BaC₆ from the Materials Project"]}, "unpaired_electrons": {"0": 1, "-1": 0}, "capture_of_a_carrier": {"charge_before": 0, "captures": "electron", "zero_phonon_line_eV": 0.48, "relaxation_energy_eV": 0.4, "mean_phonon_energy_meV": 16, "huang_rhys_factor": 25.4, "classical_barrier_to_nonradiative_capture_eV": 0.0, "emission_peak_if_radiative_eV": null, "emission_width_at_300_K_eV": null}}, "structure": {"cell": {"a": 4.996, "b": 18.659, "c": 8.538}, "sites": [["Ba", "4a", 0, 0.0325, 0], ["Ba", "4a", 0, 0.205, 0.3254], ["Mg", "4a", 0, 0.4076, 0.148], ["Bi", "4a", 0, 0.1686, 0.7278], ["Bi", "4a", 0, 0.4372, 0.7929]], "relaxed_in": "r²SCAN+rVV10", "starting_structure": "a calculated one from the Open Quantum Materials Database"}, "ground_state": {"method": "r²SCAN+rVV10", "program": "our DFT code", "energy_above_hull_meV_per_atom": 0, "magnetic_order": "none"}, "notes_on_the_results": {"notes": ["Aligned by the mean electrostatic potential, HSE06's valence-band top lies 0.16 eV below r²SCAN+rVV10's, and its conduction-band bottom level with r²SCAN+rVV10's, whose gap is 0.79 eV with the supercell's settings. These values leave out spin–orbit coupling, which narrows the ground state's gap by 0.42 eV. Unless it is said below, a deep level stays put while those edges move, so its depth changes by that edge's shift.", "At a charge of −1, it has 2 Mg at 2.26 Å and 4 Ba at 3.00 to 3.23 Å, where Bi had 2 Mg at 2.95 Å and 4 Ba at 3.44 to 3.54 Å. At a charge of 0, with one unpaired electron and 68% of the atoms' spin on one C, it has 2 Mg at 2.23 Å and 2 Ba at 2.84 to 2.90 Å, where Bi had 2 Mg at 2.95 Å and 4 Ba at 3.44 to 3.54 Å (of which 2 Ba are now 4.28 to 4.32 Å away), and lies 1.0 Å off the site.", "At a charge of 0 the defect can capture an electron from the conduction-band bottom, which frees 0.48 eV. The atoms then move, by 10.5 amu^½ Å in mass-weighted distance, and give 0.40 eV to phonons, so the emission peaks at 0.08 eV. Of that relaxation, 0.06 eV is the correction for the cell's size, mostly for the ions' polarisation beyond it. The motion and its forces are only those within the cell. By the forces that set off that motion, the phonons' mean energy is 16 meV, and so the Huang–Rhys factor is 25. That makes the band 0.19 eV wide at half its height in the cold, and 0.35 eV at 300 K. The two states' parabolas cross 0.00 eV up, which is the classical barrier to capture without light. Any error in HSE06's gap passes into these energies. Stiff modes rule the phonons' mean energy, so the Huang–Rhys factor is a lower bound. By these energies so much of what the capture frees goes to phonons that it would hardly give light, so its peak and width are only for information. In our tests in GaN, this method's emission peaks were 0.15 to 0.9 eV too low.", "At a charge of +1, where it isn't stable, the last carriers may be the band's own, which only so small a cell holds near the defect. Only the nearest neighbours are listed, so longer bonds may be left out.", "Another form of this crystal is 3 meV per atom lower, so this one may be unstable to a distortion that this supercell can't hold."]}, "run_times": {"this_property": ["Our DFT code, r²SCAN single point, 2 runs (10 atoms): 17 s (24 k-points) and 34 s (144 k-points) on 4 vCPUs (AMD EPYC).", "Our DFT code, r²SCAN single point with band energies (10 atoms, 60 k-points, bands at 102 k-points): 25 s on 16 vCPUs (AMD EPYC).", "Our DFT code, r²SCAN single point with band energies (10 atoms, 60 k-points, bands at 11 k-points): 23 s on 4 vCPUs (AMD EPYC).", "Our DFT code, HSE06 single point with band energies (10 atoms, 48 k-points, bands at 2 k-points): 2.0 min on 32 vCPUs (AMD EPYC).", "Our DFT code, r²SCAN single point with band energies (10 atoms, 48 k-points, bands at 4 k-points): 14 s on 4 vCPUs (Intel Xeon).", "Our DFT code, r²SCAN DFPT Γ-point phonons, permittivity and Born charges with their ground state (10 atoms, 60 k-points, 540-point k-mesh for the density and further k-points of its own for the field's response): 3.2 min on 16 vCPUs (AMD EPYC).", "pydefect, finite-size charge corrections, 16 runs: 2 to 3 s each on 4 vCPUs (AMD EPYC), summing to 39 s.", "Its runs, timed or not, include those on the perfect crystal, and any on an element, but not those behind its hull of competing phases."]}}